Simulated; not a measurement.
{"formula": "Cs2TlCrF6", "space_group": "Fm-3m", "property": "refractive index and optical absorption", "method": {"name": "r²SCAN+U by independent particles, moved to HSE06's gap, without excitons, local fields, phonons or spin–orbit coupling", "program": "dft", "known_error": "We have no test on magnets, and in our tests on 54 other crystals with direct gaps over 1.2 eV, it missed the refractive index measured below the gap by 3% on average."}, "notes": ["In a magnet one shift for all transitions is crude, and those within an ion's own shell, which colour many such crystals, are missing. If p, d or f levels of Tl form a band edge, spin–orbit coupling mixes them, which can brighten a weak or forbidden transition, though not one that parity forbids.", "Spin–orbit coupling, which is left out, narrows the band gap by an estimated 0.20 eV, and may move the onsets by as much.", "The onsets share the error of HSE06's gap. In our tests on 44 magnetic insulators of 3d metals, HSE06 missed the measured gap, mostly an edge of absorption, by 0.7 eV on average, and was usually too wide.", "The remaining notes are on the crystal's structure and ground state.", "In our tests on five chlorides and bromides, the gap in r²SCAN with a U was up to 1.5 eV too narrow. We have tested no fluoride, whose gap may be several eV too narrow.", "With spin–orbit coupling a gap in r²SCAN+U is usually too narrow, so it needn't be nearer the real one than the gap without.", "r²SCAN+U can choose the wrong magnetic order, or give one to a crystal that really has none."], "caution": "The crystal's structure or ground state is in some doubt; see the notes after the results.", "structure": {"cell": {"a": 9.172}, "sites": [["Cs", "8c", 0.25, 0.25, 0.25], ["Tl", "4a", 0, 0, 0], ["Cr", "4b", 0.5, 0.5, 0.5], ["F", "24e", 0.2905, 0, 0]], "relaxed_in": "r²SCAN+U (U = 1 eV on Cr)", "starting_structure": "a calculated one from the Materials Project"}, "values": {"refractive_index_at_long_wavelengths": 1.62, "electronic_permittivity": 2.63, "refractive_index_at_589_nm": 1.64, "abbe_number": 50, "onset_of_direct_absorption_at_1_per_μm_eV": 6.53, "onset_above_band_gap_eV": 0.79, "onset_of_direct_absorption_at_10_per_μm_eV": 6.59, "direct_absorption_at_589_nm_per_μm": 0, "efficiency_of_an_ideal_solar_cell_0.5_μm_thick_by_direct_absorption_percent": 0.0}, "ground_state": {"method": "r²SCAN+U", "program": "dft", "energy_above_hull_meV_per_atom": 0, "magnetic_order": "antiferromagnetic", "kind_of_order_is_decided_in_this_method": false}, "notes_on_the_results": {"notes": ["Every transition is moved up by 1.62 eV, which makes the least direct gap 5.73 eV, as in HSE06. That is also its band gap.", "The transition across r²SCAN+U's least direct gap is forbidden or nearly so: its Kane energy 2|p|²/m is under 0.01 eV. The first transition at that point whose mean Kane energy is 1 eV or more lies 1.00 eV higher.", "Direct absorption that is under 1 per μm, but can still matter in a thick piece, begins at the least direct gap of 5.73 eV.", "The polarisations' onsets lie close together: their spread, from where one reaches 1 per μm to where all do, is 0.06 eV.", "Up to 13 eV, the mean ε₂, smoothed by 0.1 eV, has 5 peaks, of which the lowest in energy and the most prominent are 3.8 at 6.8 eV, 2.8 at 8.5 eV, 4.3 at 9.6 eV and 1.6 at 10.7 eV.", "The remaining notes are on the crystal's structure and ground state.", "The magnetic order is undecided, since the lowest states are too close to rank with confidence.", "The gap depends on the order: in r²SCAN+U and on the same k-points, another state, with a net moment of 3.0 μB per formula unit, has a gap that is 0.17 eV narrower."]}, "run_times": {"this_property": ["HSE06 single point with band energies (20 atoms, 16 k-points, bands at 3 k-points, spin-polarised): 41 s on 16 vCPUs (Intel Xeon).", "r²SCAN+U single point with independent-particle optics (20 atoms, 108 k-points, 172 bands, k·p interpolation between the k-points, spin-polarised): 40 s on 16 vCPUs (AMD EPYC).", "r²SCAN+U single point with independent-particle optics (20 atoms, 108 k-points, 1 k-point for the optics, 50 empty bands, spin-polarised): 19 s on 16 vCPUs (AMD EPYC).", "Together these used 27 vCPU-minutes."]}}